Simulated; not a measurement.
{"formula": "C18H12F3NO3", "space_group": "P-1", "property": "refractive index and optical absorption", "method": {"name": "r²SCAN+rVV10 by independent particles, moved to HSE06's gap, without excitons, local fields, phonons or spin–orbit coupling", "program": "dft", "known_error": "In our tests on three crystals of molecules or rare-gas atoms the refractive index was 6 to 9% too high, partly because their relaxed cells are denser than the measured ones."}, "notes": ["Local fields, which are strong in a molecule or a molecular ion, would lower the index most along its bonds, and can halve the birefringence, though they hardly changed a carbonate's.", "The onsets rest on HSE06's gap, which is too narrow in such crystals, and leave out excitons, which lower a real edge and so take back much of that error, or reverse it. In our two tests, that gap lay 0.3 and 0.4 eV above the measured edge of absorption.", "Coordinates of k are in the reciprocal axes of the conventional cell.", "The remaining notes are on the crystal's structure and ground state.", "In a crystal of molecules, the gap in r²SCAN+rVV10 was typically 35 to 45% narrower than by G₀W₀ in our tests."], "caution": "The crystal's structure or ground state is in some doubt; see the notes after the results.", "structure": {"cell": {"a": 6.572, "b": 9.479, "c": 12.165, "alpha": 77.01, "beta": 84.3, "gamma": 80.77}, "sites": [["C", "2i", 0.0245, 0.3149, 0.3617], ["C", "2i", 0.0795, 0.7177, 0.9517], ["C", "2i", 0.1534, 0.8747, 0.5872], ["C", "2i", 0.1737, 0.3965, 0.3184], ["C", "2i", 0.1651, 0.6376, 0.5739], ["C", "2i", 0.2466, 0.8378, 0.3086], ["C", "2i", 0.2703, 0.6925, 0.8768], ["C", "2i", 0.2327, 0.8703, 0.192], ["C", "2i", 0.3414, 0.5512, 0.8613], ["C", "2i", 0.397, 0.1735, 0.8342], ["C", "2i", 0.3651, 0.3595, 0.2551], ["C", "2i", 0.3828, 0.2062, 0.7178], ["C", "2i", 0.3764, 0.808, 0.8242], ["C", "2i", 0.4416, 0.2173, 0.2408], ["C", "2i", 0.4385, 0.8001, 0.3545], ["C", "2i", 0.4614, 0.7672, 0.4802], ["C", "2i", 0.4106, 0.8653, 0.1202], ["C", "2i", 0.4789, 0.4736, 0.2052], ["H", "2i", 0.1415, 0.5066, 0.3341], ["H", "2i", 0.1059, 0.8453, 0.3628], ["H", "2i", 0.0822, 0.8998, 0.1577], ["H", "2i", 0.2577, 0.1782, 0.8898], ["H", "2i", 0.2331, 0.2374, 0.6821], ["H", "2i", 0.2574, 0.4616, 0.9013], ["H", "2i", 0.3597, 0.1265, 0.2797], ["H", "2i", 0.3179, 0.9181, 0.8337], ["H", "2i", 0.4222, 0.583, 0.2176], ["H", "2i", 0.4427, 0.3386, 0.4952], ["H", "2i", 0.4639, 0.1491, 0.4974], ["H", "2i", 0.4004, 0.8906, 0.0294], ["O", "2i", 0.0223, 0.1719, 0.3544], ["O", "2i", 0.1923, 0.9968, 0.5765], ["O", "2i", 0.2248, 0.5213, 0.5475], ["N", "2i", 0.2667, 0.7599, 0.547], ["F", "2i", 0.0343, 0.8578, 0.9631], ["F", "2i", 0.089, 0.315, 0.0868], ["F", "2i", 0.097, 0.6342, 0.0572]], "relaxed_in": "r²SCAN+rVV10", "starting_structure": "a measured one from the Crystallography Open Database"}, "values": {"refractive_index_at_long_wavelengths": 1.79, "electronic_permittivity": 3.2, "refractive_index_at_589_nm": 1.87, "refractive_index_at_589_nm_by_polarisation": {"at 31° from c": 1.63, "at 8° from b": 1.78, "at 33° from a": 2.15}, "birefringence_at_long_wavelengths": 0.395, "birefringence_at_589_nm": 0.517, "abbe_number": 11, "onset_of_direct_absorption_at_1_per_μm_eV": 3.62, "onset_above_band_gap_eV": 0.02, "onset_of_direct_absorption_at_10_per_μm_eV": 3.65, "direct_absorption_at_589_nm_per_μm": 0, "efficiency_of_an_ideal_solar_cell_0.5_μm_thick_by_direct_absorption_percent": 0.8}, "ground_state": {"method": "r²SCAN+rVV10", "program": "dft", "energy_above_hull_meV_per_atom": 267, "magnetic_order": "none"}, "notes_on_the_results": {"notes": ["Every transition is moved up by 0.73 eV, which makes the least direct gap 3.62 eV, as in HSE06. That is also its band gap, to within 0.02 eV.", "The transition across r²SCAN+rVV10's least direct gap, at a point near k = (0.12, 0.21, −0.01), is weak: its Kane energy 2|p|²/m is 0.18 eV, as a mean over polarisations. The first transition at that point whose mean Kane energy is 1 eV or more lies 0.09 eV higher. But absorption is strong just above that gap, so the transition across the least direct gap doesn't describe the edge.", "Some polarisation reaches 1 per μm at 3.62 eV, and at 3.84 eV all of them do, a spread of 0.22 eV. The first polarisation lies at 34° from a and the last at 35° from c, 89° apart.", "Up to 11 eV, the mean ε₂, smoothed by 0.1 eV, has 7 peaks, of which the lowest in energy and the most prominent are 7.4 at 3.7 eV, 0.97 at 5.0 eV, 5.6 at 6.2 eV and 1.2 at 8.1 eV.", "The remaining notes are on the crystal's structure and ground state.", "The crystal's relaxation moved far from the starting structure.", "Its volume ends 9% smaller than in the measured structure from which it began. The calculation leaves out thermal and zero-point expansion."]}, "run_times": {"this_property": ["HSE06 single point with band energies (74 atoms, 12 k-points, bands at 6 k-points): 65 s on 32 vCPUs (Intel Xeon).", "r²SCAN+rVV10 single point with independent-particle optics (74 atoms, 24 k-points, 12-point k-mesh for the optics, 305 bands, k·p interpolation between the k-points): 97 s on 16 vCPUs (Intel Xeon).", "r²SCAN+rVV10 single point with independent-particle optics (74 atoms, 24 k-points, 1 k-point for the optics, 103 empty bands): 74 s on 16 vCPUs (Intel Xeon).", "Together these used 80 vCPU-minutes."]}}